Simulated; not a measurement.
{"formula": "Mo3Se2S4", "space_group": "P-6m2", "property": "phonon spectrum", "method": {"name": "harmonic phonons by finite displacements in r²SCAN+rVV10", "program": "Our DFT code for the forces and phonopy 4.13 for the interpolation, with our own scripts for the force constants and sums", "known_error": "In our tests of r²SCAN, 11 of 136 crystals with a measured structure had an imaginary mode, and in 7 crystals whose lowest mode was at 20i to 73i cm⁻¹, VASP's lay within 9 cm⁻¹ of it."}, "notes": ["The force constants are from frozen waves at 8 distinct wavevectors, on a superlattice that is at least 12 Å across.", "The LO–TO splitting is from Born charges and ε∞ found by perturbation theory in our DFT code with r²SCAN.", "The zone's boundary is listed only where a wave doubles the cell.", "The dispersion's lines are in the reciprocal axes of the conventional cell, and run from Γ up to the wave that doubles the primitive cell. A point with * is interpolated, which is least sure for the lowest branches, and can make a real mode imaginary. At ζ = 0 the longitudinal modes have their shift for that direction.", "A negative frequency is an imaginary one."], "caution": "Some of these results are doubtful; see the notes after them.", "structure": {"cell": {"a": 3.214, "c": 19.584}, "sites": [["Mo", "1a", 0, 0, 0], ["Mo", "2h", "1/3", "2/3", 0.3269], ["Se", "2h", "1/3", "2/3", 0.0863], ["S", "2g", 0, 0, 0.2481], ["S", "2g", 0, 0, 0.4057]], "relaxed_in": "r²SCAN+rVV10", "starting_structure": "a calculated one from the Alexandria database"}, "values": {"has_imaginary_modes": true, "most_imaginary_frequency_cm-1": -12, "most_imaginary_at": "A", "highest_frequency_cm-1": 466, "optical_frequencies_at_gamma_cm-1": [6, 6, 24, 24, 41, 41, 172, 172, 248, 280, 280, 281, 281, 294, 294, 362, 377, 377, 377, 377, 409, 411, 464, 466], "frequencies_at_zone_boundary_cm-1": {"A": [-12, -12, 16, 16, 20, 22, 22, 27, 47, 172, 172, 248, 280, 280, 281, 281, 294, 294, 362, 377, 377, 377, 377, 409, 411, 465, 466], "M": [117, 148, 154, 155, 163, 170, 173, 191, 215, 231, 232, 235, 293, 301, 301, 309, 310, 324, 328, 351, 352, 355, 356, 378, 378, 401, 404], "L": [117, 148, 154, 155, 163, 170, 173, 191, 215, 231, 232, 235, 293, 301, 301, 309, 310, 324, 328, 351, 352, 355, 356, 378, 378, 401, 404]}, "dispersion_cm-1": {"(ζ, 0, 0)": {"ζ = 0": [0, 0, 0, 6, 6, 24, 24, 41, 41, 172, 172, 248, 280, 280, 281, 281, 294, 295, 361, 377, 377, 377, 378, 409, 411, 464, 466], "ζ = 1/4": [78, 90, 90, 96, 109, 111, 141, 174, 175, 183, 209, 228, 291, 292, 296, 306, 319, 320, 336, 355, 356, 368, 368, 407, 409, 416, 418], "ζ = 1/2": [117, 148, 154, 155, 163, 170, 173, 191, 215, 231, 232, 235, 293, 301, 301, 309, 310, 324, 328, 351, 352, 355, 356, 378, 378, 401, 404]}, "(ζ, ζ, 0)": {"ζ = 0": [0, 0, 0, 6, 6, 24, 24, 41, 41, 172, 172, 248, 280, 280, 281, 281, 294, 295, 361, 377, 377, 377, 378, 409, 411, 464, 466], "ζ = 1/3*": [131, 152, 174, 180, 182, 185, 186, 205, 218, 219, 234, 234, 287, 302, 311, 316, 318, 333, 333, 335, 336, 358, 358, 366, 367, 389, 392], "ζ = 1/2": [117, 148, 154, 155, 163, 170, 173, 191, 215, 231, 232, 235, 293, 301, 301, 309, 310, 324, 328, 351, 352, 355, 356, 378, 378, 401, 404]}, "(0, 0, ζ)": {"ζ = 0": [0, 0, 0, 6, 6, 24, 24, 41, 41, 172, 172, 248, 280, 280, 281, 281, 294, 294, 362, 377, 377, 377, 377, 409, 411, 465, 466], "ζ = 1/4*": [-10, -10, 12, 13, 13, 23, 23, 34, 46, 172, 172, 248, 280, 280, 281, 281, 294, 294, 362, 377, 377, 377, 377, 409, 411, 465, 466], "ζ = 1/2": [-12, -12, 16, 16, 20, 22, 22, 27, 47, 172, 172, 248, 280, 280, 281, 281, 294, 294, 362, 377, 377, 377, 377, 409, 411, 465, 466]}}, "density_of_states": {"bin_width_cm-1": 25, "percent_of_modes": [0, 1, 2, 3, 4, 7, 8, 6, 8, 4, 0, 8, 12, 10, 12, 6, 6, 1, 0], "percent_imaginary": "<0.1"}, "mean_frequency_cm-1": null, "zero_point_energy_meV_per_atom": null, "vibrational_entropy_J_per_K_mol_atoms": null, "isochoric_heat_capacity_J_per_K_mol_atoms": null}, "ground_state": {"method": "r²SCAN+rVV10", "program": "our DFT code", "energy_above_hull_meV_per_atom": 20, "magnetic_order": "none"}, "notes_on_the_results": {"notes": ["There are imaginary modes at 1 of the 8 wavevectors that were calculated. The lowest calculated mode is 12i cm⁻¹ at A. It has 54% of its kinetic energy on Mo, 29% on S and 17% on Se, and moves the atoms mostly perpendicular to c. So the crystal would probably distort at 0 K, unless zero-point motion prevents it. Heat can make such a structure stable, which harmonic phonons can't show.", "The optical frequencies at Γ are without the shift of the longitudinal modes, which takes none above the highest.", "The sums over the modes don't count as values, since they need every mode to be real. With every imaginary mode taken as a real one of the same size, the sums over the zone give a mean frequency of 264 cm⁻¹, a zero-point energy of 49.0 meV per atom, and at 298 K an entropy of 23.4 and a heat capacity of 21.5 J/(K·mol of atoms). The lowest gap in the spectrum runs from 248 to 280 cm⁻¹.", "The remaining notes are on the crystal's structure and ground state.", "At its size, the gap in r²SCAN+rVV10 is typically 20 to 40% too narrow, by our tests, and can be under half the real one."]}, "run_times": {"this_property": ["Our DFT code, r²SCAN+rVV10 single point (9 atoms, 768 k-points): 51 s on 4 vCPUs (Intel Xeon).", "Our DFT code, r²SCAN+rVV10 single point, 65 runs: from 30 s (9 atoms, 768 k-points) to 8.8 min (36 atoms, 192 k-points) on 16 vCPUs, summing to 2.8 h.", "Our DFT code, r²SCAN DFPT permittivity and Born charges with their ground state (9 atoms, 200 k-points, further k-points of its own for the field's response): 17 s on 16 vCPUs (AMD EPYC).", "phonopy, phonon spectrum and thermal properties from given force constants (9 atoms): 2 s on 4 vCPUs (AMD EPYC).", "phonopy, phonon density of states from given force constants (9 atoms): 2 s on 4 vCPUs (AMD EPYC).", "phonopy, phonon dispersion from given force constants (9 atoms): 2 s on 4 vCPUs (AMD EPYC).", "Together these used 45 vCPU-hours."]}}